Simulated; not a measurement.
{"film": "Ir", "face": "Ir(111)", "precursor": "IrCp(CO)2", "co_reactants": ["CH3CH(CH3)OH"], "abbreviations": {"CpH": "cyclopentadiene, C5H6", "Cp": "cyclopentadienyl, C5H5"}, "about": "A calculated cycle of thermal atomic layer deposition (ALD), in growth on one face of the film itself, so it says nothing of nucleation on another material. Its values are calculated, and use a measurement only where they say so. The precursor and the process may never have been tried, and volatility wasn't calculated. * marks an adsorbed species, (g) a gas and (s) a solid. Formulas show which atoms are joined, and no multiple bonds.", "caveat": "In rev-vdW-DF2's tests of this slab with Cl, CO and an adatom, a finer k-mesh than the energies' moved an energy of adsorption by up to 0.02 eV (1.0%), a wider cell (where the site was the same) by 0.05 eV (2.3%), and more held layers by 0.06 eV (2.9%), where the percentages are of those energies' mean size.", "series": ["Thermal ALD on Ir(111) with CH3CH(CH3)OH, in which the metal's precursor changes", "Thermal ALD on Ir(111) from IrCp(CO)2, in which the co-reactant changes", "Thermal ALD from IrCp(CO)2 and CH3CH(CH3)OH, in which the film or its face changes"], "conditions": "IrCp(CO)2 at 10 Pa for 2 s, then CH3CH(CH3)OH at 100 Pa for 10 s, each followed by 5 s in vacuum.", "method": {"slab": "The slab was cut from the crystal at rev-vdW-DF2's lattice (a = 3.859 Å), and is 11.1 Å thick, with its lowest 67% of atoms held.", "dft": "Plane-wave PAW DFT in our DFT code. Each adsorbed fragment and each step was calculated alone on a slab about 11 to 14 Å wide. Learned potentials proposed poses and paths, and rev-vdW-DF2 gave the structures and the adsorbates' harmonic vibrations. r²SCAN+rVV10, optB88-vdW and RPBE are single points on those. optB88-vdW is close kin to rev-vdW-DF2, so their agreement shows little. RPBE has no dispersion, and can leave a molecule unbound on those structures, which acts as a false barrier to its landing, so its kinetics means little for bulky precursors.", "network": "The steps were listed by rule: the loss of each ligand, the scissions of small fragments, chosen transfers of H and of ligands, and the ways to volatile products. A step outside that list may be faster. A metal complex or silane that any of our cycles doses is taken only in the pose in which it lands, even where a step makes it on the face. Some have a form that is lower by 0.2 to about 2 eV, so such a step can be far too slow. A larger ligand breaks down only by the one or two routes that a rough search with the learned potential PET-MAD found easiest, and takes H in one order. That choice matters: for one Ru precursor, adding other cycles' carbon fragments cut the growth 7 to 600 times, and the precursor's own deposition thousands of times.", "rates": "Harmonic transition-state theory, on the adsorbates' own modes less a saddle's lowest, with those under 50 cm⁻¹ raised to that, and ideal gases with their full entropy. There's no tunnelling, and equivalent paths count once. Diffusion and a molecule's landing in its adsorbed state are assumed to have no barrier. An atom joins or leaves a solid, with no barrier, as a bare adatom. On a flat face a lone one usually lies well above the solid, so the last ligand may leave more easily at a real step or island. A metal atom can also do so with one of the face's O, as at a kink, and in a further run with one halogen. Either can give etching, which may or may not be real. Where DFT's layers of a compound film's own elements, or of Al or Zn, gather into islands, atoms also pass straight between those and the solids, which can speed etching as well as growth, though a step's values are a lone adatom's. Other atoms first have to leave theirs.", "simulation": "Our own mean-field rate equations, with 15 sites a nm² and nothing fitted to measurements, ran from the clean face for up to 100 cycles. Residues can go on building up for thousands, so even a growth that isn't marked as still changing may later fall, or stop. By-products never return, one with a metal, Si or B but no C or H leaves no faster than its vapour pressure in that functional allows (where it isn't also a reactant, and the calculated solids and 100 Pa of O2 can make it up; RPBE's is often many powers of ten above the others', and can give false etching), and the face keeps its structure. In a cycle, residues stay on top and block the face, and a solid that their chemical potentials favour is only noted. The precursor was also run by itself, on the steps that all its cycles on this face share, and once more with its metal's carbides, nitrides, oxides and phosphides free to grow and one atomic layer of the film within reach. Any carbon of its own can also become graphite, with no barrier, in a third such run, and in no other. In those three its own O, and its N except on a nitride, are crowded as its other fragments are. No other solid has a surface of its own, so the model can miss the growth of an oxide that ends a real window. The cycles ended sooner only where they repeated exactly, or were very slow to integrate. Any others are marked as still changing if their deposit varied by over 5% plus 0.005 atoms a nm² in the last 30, unless they swing. A swing's mean can depend on the time steps. Bare foreign adatoms that are under 1e-20 a site name no solid, unless the face also holds islands of them, or bare carbon chains.", "crowding": "A fragment's binding weakens as in DFT's layers of it, or of one with the same two or more atoms other than H, and steeply beyond the densest, which a small cell can make too sharp for a large ligand. Any other, and NH3, is raised by the layer's spreading pressure times its van der Waals footprint, and if it's volatile by at most its binding. Any attraction in DFT's layers is left out, unless single atoms gather into islands. A gas with a calculated vapour pressure counts as volatile above 1e-4 Pa, a sharp switch that can itself start or stop the growth. Only this cycle's own layers lend their curves, so another cycle on this face may crowd the same fragment differently. A molecule that may lie on top of the layer takes almost no room, so one that evaporates slowly can pile up past a layer. A metal complex's saddle is raised as its reactants are, and any other by the mean of its two sides. There are no hydrogen bonds between unlike species, so NH3 and H2O are hindered too much. In 5678 of our rev-vdW-DF2 calculations of a fragment or a saddle in a layer of another, made after this rule was chosen, the mean rise was 0.52 eV, and 0.80 eV by this rule, whose mean error was 0.50 eV (77% of the rises' mean size). 40% of those layers were of O, CO, Cl or F, and 75% on pure metals. A full layer can jam, since a step's products need their whole size in it, which can give a false lack of growth. Growth can be very sensitive to those sizes: making one residue 7% smaller cut one cycle's a hundredfold, and giving fragments that differ only in H their own sizes, in place of one, moved some onsets by over 200 K, in several functionals alike. The model also assumes that H crowds only H, that bare metal atoms crowd only each other, that a co-reactant's own O, N, halogen, Si, B, Al or Zn species crowd only each other (but for O beside a halide or oxide precursor), and that all the rest crowd each other. In DFT's layers those groups do crowd each other. The assumption stands in for a real layer's defects and for reactions on top of it, so the groups' amounts can add up to more than a real face holds. One further run has a single group. Where a layer was calculated in two cells, and its lone fragment binds more strongly in the wider one than in the narrower, that gain is left out, as is any smaller repulsion."}, "checks_against_measurements": ["This model missed our pass mark against published processes (70% of each outcome right, and temperatures within 50 K, better than guessing their median and 75% in order). So did an earlier version, whose cases guided its changes. It ran at its own doses, on flat faces, and is fitted to no case, but wasn't built blind to any. Growth counted, self-limited or not, at any temperature that the paper tried, unless one foreign solid stayed favoured. The figures are rev-vdW-DF2's. Its new cases are too few for a pass. Of 6 processes that grew the metal, it grew it in 3, but all of those are just old cases with one more dose. In 6 that grew an oxide or a nitride, it grew no metal, but nothing else either. For 7 precursors, its temperatures of decomposition were a mean 219 K from the published ones (42% of the absolute temperature; +162 K with its sign), or 120 K (23%; +40 K) if their carbon can become graphite, against 85 K for guessing their median. Many of the published ones are only upper bounds, and one is disputed. On the old cases, which are no test of the changes, it grew the metal in 19 of the 24 that did (RPBE in 4, and rev-vdW-DF2 in 2 if every adsorbate crowds every other), and wrongly in 3 of the 11 that didn't. It was off by 78 K (16%; +58 K) in 18 lowest reported temperatures of growth, against 47 K for guessing, and by 267 K (50%; +255 K) in 8 of decomposition, or 126 K (24%; +37 K) with graphite, against 86 K. Temperatures outside 50 to 650 °C count as those ends, and without graphite 9 of the 15 precursors didn't decompose below 650 °C. Most of the processes that grew the metal burn the ligands of Ru, Rh or Ir, and none confirms the model's growth from a chloride, or of a silicide or an aluminide.", "Against the tabulated enthalpies of 26 whole reactions of 12 precursors (halides, carbonyls and RuO₄), for each molecule of precursor, the mean absolute error was 1.57 eV (47% of the mean size) in rev-vdW-DF2, 1.59 (47%) in r²SCAN+rVV10, 1.94 (57%) in optB88-vdW and 1.76 (52%) in RPBE. Every one was too far uphill in every method, so the methods' spread doesn't show this error. VASP repeated three of them in all but RPBE, and was a further 0.05 to 0.36 eV uphill (2% to 13% of the error). In rev-vdW-DF2, 93 differences between them of over 0.3 eV (5.1 on average) were 15% off, and 95% had the right sign. So rev-vdW-DF2 missed our pass mark (0.5 eV and 15%). For 3 that burn two precursors' ligands, the mean absolute error was 5.53 eV (8.9% of the mean size) in rev-vdW-DF2, 4.46 (7.1%) in r²SCAN+rVV10, 5.67 (9.1%) in optB88-vdW and 4.88 (7.8%) in RPBE. So rev-vdW-DF2 missed our pass mark (the same).", "Against 15 barriers of small molecules on Ru, Rh, Ir and NiAl, derived from measurements (three are those of functionals that match molecular beams, one of them RPBE), the mean absolute error was 0.41 eV (46% of the mean size) in rev-vdW-DF2, 0.50 (55%) in r²SCAN+rVV10, 0.35 (39%) in optB88-vdW and 0.16 (18%) in RPBE. On average rev-vdW-DF2 put the 7 from the gas 0.56 eV (77%) too low, the 5 splittings on the surface 0.29 eV (31%) too low and the 3 recombinations 0.28 eV (22%) too high. In rev-vdW-DF2, 29 differences between them of over 0.2 eV (0.87 on average) were 58% off, and 86% had the right sign. So rev-vdW-DF2 missed our pass mark (0.2 eV and 25%, with differences under 50% off and 85% right in sign). RPBE met it. Trends between faces are barely tested. No measured case had a halogen, a precursor or a large ligand, or was on Mo or a silicide.", "Against 9 binding energies of H, O and small molecules on Ru, Rh and Ir, derived from measurements, the mean absolute error was 0.33 eV (29% of the mean size) in rev-vdW-DF2, 0.49 (43%) in r²SCAN+rVV10, 0.33 (29%) in optB88-vdW and 0.29 (25%) in RPBE. In rev-vdW-DF2, all of them were too strong. RPBE's error is mostly that of NH₃ and two alkanes, which it binds too weakly or not at all. In rev-vdW-DF2, 7 differences between them of over 0.2 eV (0.61 on average) were 25% off, and 100% had the right sign. So rev-vdW-DF2 missed our pass mark (0.2 eV and 25%, with differences under 50% off and 85% right in sign). Trends between faces are barely tested. No measured case had a halogen, a precursor or a large ligand, or was on Mo or a compound."], "this_network": {"fragments": 80, "steps": {"with a saddle": 111, "with an estimated top": 1}, "layers": 12}, "how_steps_are_given": "Each functional's list is the reaction energy and the barrier (electronic, in eV), and log10 of the rate constant per second at 200, 300 and 400 °C. All are for the bare face, and count from reactants that lie apart, so crowding changes them. A rate is the constant times each reactant's coverage, and a landing's is for one site at its dose's pressure. The bonds and the prefactor are rev-vdW-DF2's, and the prefactor goes with the electronic barrier at 300 °C. The lists of fastest steps rank only scissions, chosen transfers and desorption, and not additions or most other reverse steps, which may be faster.", "cycle": {"simulation": "rev-vdW-DF2's at 400 °C", "outcome": "no growth of Ir, with solid C favoured", "route": "A closed route for one unit of film, which doesn't run at any useful rate. It's pieced together from the commonest steps in any of that simulation's cycles, with a preference for taking up a co-reactant and for ordinary by-products.", "net": {"reaction": "IrCp(CO)2(g) + 1/2 CH3CH(CH3)OH(g) → Ir(s) + CpH(g) + 1/2 CH3C(CH2)OH(g) + 2 CO(g)", "electronic energy, and free energy at 200, 300 and 400 °C with each gas at 1 bar, in eV": {"rev-vdW-DF2": [1.78, 0.22, -0.08, -0.36], "r²SCAN+rVV10": [1.96, 0.4, 0.11, -0.18], "optB88-vdW": [1.71, 0.15, -0.14, -0.43], "RPBE": [1.8, 0.24, -0.05, -0.33]}, "agreement": "The functionals disagree on the sign at 300 °C, where they differ by up to 0.25 eV.", "by_other_methods": {"about": "Enthalpy at 298 K, partly from measurement. The gases and the solid's free atoms are in each method, in Gaussians, with rev-vdW-DF2's vibrations. The atoms condense by their elements' measured enthalpies of sublimation (CRC Handbook, 2000), and a compound forms from its elements in rev-vdW-DF2. It has no spin–orbit coupling, whose lowering of a heavy atom would put deposition further downhill. No rate or simulation uses it. Against the tabulated enthalpies of 12 reductions of gaseous halides and oxides by H₂, the mean absolute error was 0.46 eV (20% of the mean size) in ωB97M-V, 0.55 (23%) in ωB97M(2) and 0.35 (15%) in CCSD(T). So ωB97M-V missed our pass mark (0.5 eV and 15%). On the 26 reactions by which the slabs' methods were checked, the mean absolute error was 0.72 eV (21% of the mean size) in ωB97M-V, 0.85 (25%) in ωB97M(2) and 0.32 (9.4%) in CCSD(T). On the 3 that burn ligands, the mean absolute error was 1.68 eV (2.7% of the mean size) in ωB97M-V, 1.68 (2.7%) in ωB97M(2) and 0.32 (2.1%) in CCSD(T) (on the 1 that gave a value). No scored case had Rh or Ir.", "enthalpy_at_25_°C_eV": {"CCSD(T)": 1.51, "ωB97M-V": 1.26, "ωB97M(2)": 2.14}}}, "doses": [{"dose": "IrCp(CO)2", "sum": "IrCp(CO)2(g) + H* → Ir(s) + CpH(g) + 2 CO(g)", "steps": [{"step": "IrCp(CO)2(g) → IrCp(CO)2*", "rev-vdW-DF2": [-3.55, 0.0, 3.7, 3.6, 3.6], "r²SCAN+rVV10": [-4.08, 0.0, 3.7, 3.6, 3.6], "optB88-vdW": [-3.45, 0.0, 3.7, 3.6, 3.6], "RPBE": [-1.36, 0.0, 3.7, 3.6, 3.6]}, {"step": "IrCp(CO)2* → IrCp(CO)* + CO*", "rev-vdW-DF2": [-0.35, 0.32, 9.5, 10.2, 10.7], "r²SCAN+rVV10": [-0.42, 0.3, 9.7, 10.4, 10.9], "optB88-vdW": [-0.41, 0.27, 10.1, 10.7, 11.1], "RPBE": [-0.88, 0.0, 13.0, 13.1, 13.1], "bonds_at_the_saddle": "Ir–C 2.41 Å", "log10_prefactor": 13.0}, {"step": "IrCp(CO)* → Ir(Cp)* + CO*", "rev-vdW-DF2": [-0.37, 0.06, 12.0, 12.1, 12.2], "r²SCAN+rVV10": [-0.42, 0.03, 12.3, 12.3, 12.4], "optB88-vdW": [-0.39, 0.05, 12.1, 12.2, 12.3], "RPBE": [-0.55, 0.04, 12.2, 12.3, 12.3], "bonds_at_the_saddle": "Ir–C 2.47 Å", "log10_prefactor": 12.6}, {"step": "Ir(Cp)* → Ir* + (Cp)*", "note": "Its top is the highest of several saddles.", "rev-vdW-DF2": [0.58, 1.16, -0.8, 1.2, 2.6], "r²SCAN+rVV10": [0.58, 1.19, -1.2, 0.9, 2.3], "optB88-vdW": [0.65, 1.24, -1.7, 0.4, 1.9], "RPBE": [1.27, 1.9, -8.7, -5.4, -3.0], "bonds_at_the_saddle": "Ir–C 2.44 Å", "log10_prefactor": 11.4}, {"step": "(Cp)* + H* → CpH*", "rev-vdW-DF2": [0.36, 0.94, 3.0, 4.7, 5.9], "r²SCAN+rVV10": [0.46, 0.98, 2.5, 4.3, 5.6], "optB88-vdW": [0.29, 0.99, 2.5, 4.3, 5.6], "RPBE": [0.26, 0.93, 3.0, 4.8, 6.0], "bonds_at_the_saddle": "C–H 1.46 Å", "log10_prefactor": 13.0}, {"step": "CpH* → CpH(g)", "rev-vdW-DF2": [2.48, 2.48, -7.1, -2.6, 0.5], "r²SCAN+rVV10": [2.87, 2.87, -11.3, -6.1, -2.5], "optB88-vdW": [2.35, 2.35, -5.7, -1.5, 1.4], "RPBE": [0.99, 0.99, 8.7, 10.4, 11.6], "log10_prefactor": 19.2}, {"step": "CO* → CO(g)", "times": "2", "rev-vdW-DF2": [2.18, 2.18, -6.5, -2.7, 0.0], "r²SCAN+rVV10": [2.43, 2.43, -9.2, -4.8, -1.8], "optB88-vdW": [2.13, 2.13, -6.0, -2.3, 0.4], "RPBE": [1.8, 1.8, -2.5, 0.7, 2.9], "log10_prefactor": 16.5}, {"step": "Ir* → Ir(s)", "reaction_energy_eV": {"rev-vdW-DF2": -1.83, "r²SCAN+rVV10": -1.93, "optB88-vdW": -1.73, "RPBE": -1.72}}]}, {"dose": "CH3CH(CH3)OH", "sum": "1/2 CH3CH(CH3)OH(g) → 1/2 CH3C(CH2)OH(g) + H*", "steps": [{"step": "CH3CH(CH3)OH(g) → CH3CH(CH3)OH*", "times": "1/2", "rev-vdW-DF2": [-0.86, 0.0, 5.0, 5.0, 4.9], "r²SCAN+rVV10": [-1.09, 0.0, 5.0, 5.0, 4.9], "optB88-vdW": [-0.91, 0.0, 5.0, 5.0, 4.9], "RPBE": [0.03, 0.03, 0.3, 0.6, 0.8]}, {"step": "CH3CH(CH3)OH* → CH3CH(CH2)OH* + H*", "times": "1/2", "rev-vdW-DF2": [-0.21, 0.66, 6.1, 7.2, 7.9], "r²SCAN+rVV10": [-0.34, 0.59, 7.0, 7.9, 8.5], "optB88-vdW": [-0.14, 0.78, 4.9, 6.1, 7.0], "RPBE": [0.07, 0.91, 3.5, 5.0, 6.0], "bonds_at_the_saddle": "C–H 1.45 Å", "log10_prefactor": 13.0}, {"step": "CH3CH(CH2)OH* → CH3C(CH2)OH* + H*", "times": "1/2", "rev-vdW-DF2": [-0.29, 0.45, 10.3, 10.9, 11.3], "r²SCAN+rVV10": [-0.36, 0.51, 9.6, 10.3, 10.8], "optB88-vdW": [-0.22, 0.49, 9.9, 10.5, 11.0], "RPBE": [-0.02, 0.44, 10.4, 10.9, 11.3], "bonds_at_the_saddle": "C–H 1.60 Å", "log10_prefactor": 14.8}, {"step": "CH3C(CH2)OH* → CH3C(CH2)OH(g)", "times": "1/2", "rev-vdW-DF2": [1.58, 1.58, 2.4, 5.2, 7.2], "r²SCAN+rVV10": [1.89, 1.89, -1.0, 2.4, 4.8], "optB88-vdW": [1.53, 1.53, 2.9, 5.6, 7.5], "RPBE": [0.3, 0.3, 13.0, 13.1, 13.1], "log10_prefactor": 19.1}]}]}, "competing_reactions": {"fastest_steps_of_each_reactant_and_ligand": {"IrCp(CO)2*": [{"step": "IrCp(CO)2* → IrCp(CO)* + CO*", "values": "as above"}, {"step": "IrCp(CO)2* → Ir(CO)2* + (Cp)*", "rev-vdW-DF2": [-0.21, 0.41, 9.0, 9.7, 10.2], "r²SCAN+rVV10": [-0.23, 0.41, 9.0, 9.7, 10.2], "optB88-vdW": [-0.23, 0.43, 8.7, 9.5, 10.0], "RPBE": [-0.46, 0.43, 8.7, 9.5, 10.0], "bonds_at_the_saddle": "Ir–C 2.40 Å", "log10_prefactor": 13.3}, {"step": "IrCp(CO)2* → Ir(cyclo[CCHCHCHCH])(CO)2* + H*", "rev-vdW-DF2": [-0.34, 0.69, 7.1, 8.2, 9.0], "r²SCAN+rVV10": [-0.44, 0.62, 7.9, 8.9, 9.5], "optB88-vdW": [-0.29, 0.8, 5.9, 7.3, 8.2], "RPBE": [-0.31, 0.69, 7.2, 8.3, 9.0], "bonds_at_the_saddle": "C–H 1.44 Å", "log10_prefactor": 14.3}, {"step": "IrCp(CO)2* → IrCp(CO)2(g)", "rev-vdW-DF2": [3.55, 3.55, -18.5, -11.9, -7.3], "r²SCAN+rVV10": [4.08, 4.08, -24.1, -16.6, -11.3], "optB88-vdW": [3.45, 3.45, -17.4, -11.0, -6.6], "RPBE": [1.36, 1.36, 4.8, 7.3, 9.1], "log10_prefactor": 19.3}], "CH3CH(CH3)OH*": [{"step": "CH3CH(CH3)OH* → CH3CH(CH3)OH(g)", "rev-vdW-DF2": [0.86, 0.86, 8.1, 9.6, 10.6], "r²SCAN+rVV10": [1.09, 1.09, 5.7, 7.6, 8.9], "optB88-vdW": [0.91, 0.91, 7.6, 9.1, 10.2], "RPBE": [-0.03, 0.0, 13.0, 13.1, 13.1], "log10_prefactor": 17.2}, {"step": "CH3CH(CH3)OH* → CH3CH(CH3)O* + H*", "rev-vdW-DF2": [0.05, 0.71, 7.0, 8.0, 8.6], "r²SCAN+rVV10": [-0.05, 0.75, 6.6, 7.6, 8.3], "optB88-vdW": [0.05, 0.75, 6.6, 7.6, 8.3], "RPBE": [0.33, 0.9, 5.0, 6.3, 7.2], "bonds_at_the_saddle": "O–H 1.46 Å", "log10_prefactor": 14.2}, {"step": "CH3CH(CH3)OH* → CH3C(CH3)OH* + H*", "rev-vdW-DF2": [-0.17, 0.8, 6.6, 7.8, 8.7], "r²SCAN+rVV10": [-0.3, 0.85, 6.1, 7.4, 8.4], "optB88-vdW": [-0.1, 0.86, 5.9, 7.3, 8.3], "RPBE": [0.25, 0.94, 5.1, 6.6, 7.7], "bonds_at_the_saddle": "C–H 1.86 Å", "log10_prefactor": 14.9}], "(Cp)*": [{"step": "(Cp)* → cyclo[CCHCHCHCH]* + H*", "rev-vdW-DF2": [0.6, 1.15, 2.8, 4.7, 6.0], "r²SCAN+rVV10": [0.56, 1.15, 2.8, 4.7, 6.0], "optB88-vdW": [0.66, 1.21, 2.1, 4.1, 5.6], "RPBE": [0.68, 1.21, 2.2, 4.2, 5.6], "bonds_at_the_saddle": "C–H 1.57 Å", "log10_prefactor": 14.8}, {"step": "(Cp)* → CHCHCHCHCH*", "rev-vdW-DF2": [0.11, 1.13, 1.6, 3.7, 5.1], "r²SCAN+rVV10": [0.09, 1.17, 1.3, 3.4, 4.8], "optB88-vdW": [0.15, 1.19, 1.0, 3.2, 4.7], "RPBE": [0.19, 1.21, 0.9, 3.0, 4.5], "bonds_at_the_saddle": "C–C 2.02 Å", "log10_prefactor": 13.6}], "CO*": [{"step": "CO* → CO(g)", "values": "as above"}, {"step": "CO* → C* + O*", "rev-vdW-DF2": [1.25, 3.12, -20.5, -14.8, -10.8], "r²SCAN+rVV10": [1.18, 3.24, -21.8, -15.9, -11.8], "optB88-vdW": [1.36, 3.23, -21.7, -15.8, -11.7], "RPBE": [1.66, 3.49, -24.5, -18.1, -13.6], "bonds_at_the_saddle": "C–O 1.82 Å", "log10_prefactor": 12.6}]}, "the_precursor_alone": {"about": "One dose and purge of the precursor on the clean face at 400 °C, in rev-vdW-DF2's simulation.", "gases_given_off_less_taken_up_per_nm2": {"CO(g)": 8.4, "IrCp(CO)2(g)": -4.2, "H2(g)": 3.7, "CpH(g)": 0.31}, "left_on_each_nm2": {"CCHCHCHC*": 3.9}, "one_of_its_routes": "IrCp(CO)2(g) → Ir(s) + CCHCHCHC* + 2 CO(g) + H2(g)", "steps": [{"step": "IrCp(CO)2(g) → IrCp(CO)2*", "values": "as above"}, {"step": "IrCp(CO)2* → IrCp(CO)* + CO*", "values": "as above"}, {"step": "IrCp(CO)* → Ir(Cp)* + CO*", "values": "as above"}, {"step": "Ir(Cp)* → Ir* + (Cp)*", "values": "as above"}, {"step": "(Cp)* → cyclo[CCHCHCHCH]* + H*", "values": "as above"}, {"step": "cyclo[CCHCHCHCH]* → CHCHCHCHC*", "rev-vdW-DF2": [-0.77, 0.88, 4.1, 5.6, 6.8], "r²SCAN+rVV10": [-0.87, 0.86, 4.3, 5.9, 7.0], "optB88-vdW": [-0.73, 0.92, 3.6, 5.3, 6.5], "RPBE": [-0.75, 0.9, 3.9, 5.5, 6.7], "bonds_at_the_saddle": "C–C 2.00 Å", "log10_prefactor": 13.4}, {"step": "CHCHCHCHC* → CCHCHCHC* + H*", "rev-vdW-DF2": [-0.17, 0.52, 9.1, 9.9, 10.5], "r²SCAN+rVV10": [-0.21, 0.49, 9.4, 10.2, 10.7], "optB88-vdW": [-0.2, 0.55, 8.8, 9.7, 10.3], "RPBE": [-0.25, 0.49, 9.4, 10.1, 10.7], "bonds_at_the_saddle": "C–H 1.32 Å", "log10_prefactor": 14.4}, {"step": "CO* → CO(g)", "times": "2", "values": "as above"}, {"step": "2 H* → H2*", "rev-vdW-DF2": [0.96, 1.01, 4.0, 6.0, 7.3], "r²SCAN+rVV10": [1.18, 1.19, 2.2, 4.4, 6.0], "optB88-vdW": [0.88, 0.95, 4.7, 6.5, 7.8], "RPBE": [0.77, 0.93, 4.9, 6.7, 7.9], "bonds_at_the_saddle": "H–H 0.76 Å", "log10_prefactor": 14.9}, {"step": "H2* → H2(g)", "rev-vdW-DF2": [0.05, 0.05, 11.1, 11.0, 11.0], "r²SCAN+rVV10": [0.06, 0.06, 11.0, 10.9, 10.9], "optB88-vdW": [0.06, 0.06, 11.0, 10.9, 10.9], "RPBE": [-0.02, 0.0, 11.8, 11.6, 11.5], "log10_prefactor": 11.4}, {"step": "Ir* → Ir(s)", "values": "as above"}]}, "by_thermodynamics": {"about": "Each reactant's most favourable overall reaction by itself or with the film, whatever its rate, among the calculated solids and this network's gases, by rev-vdW-DF2's free energy at 300 °C.", "IrCp(CO)2": {"reaction": "IrCp(CO)2(g) → Ir(s) + 19/4 C(s) + CO2(g) + 5/4 CH4(g)", "electronic energy, and free energy at 200, 300 and 400 °C with each gas at 1 bar, in eV": {"rev-vdW-DF2": [-3.67, -4.13, -4.22, -4.3], "r²SCAN+rVV10": [-3.79, -4.25, -4.34, -4.42], "optB88-vdW": [-3.68, -4.13, -4.22, -4.31], "RPBE": [-2.6, -3.05, -3.14, -3.23]}, "agreement": "The functionals agree on the sign at 300 °C, where they differ by up to 1.20 eV, or 30% of its mean size."}, "CH3CH(CH3)OH": {"reaction": "CH3CH(CH3)OH(g) → 1/2 C(s) + 1/2 CO2(g) + 2 CH4(g)", "electronic energy, and free energy at 200, 300 and 400 °C with each gas at 1 bar, in eV": {"rev-vdW-DF2": [-0.65, -1.7, -1.89, -2.07], "r²SCAN+rVV10": [-0.63, -1.68, -1.87, -2.05], "optB88-vdW": [-0.7, -1.75, -1.94, -2.12], "RPBE": [-0.94, -1.99, -2.18, -2.36]}, "agreement": "The functionals agree on the sign at 300 °C, where they differ by up to 0.31 eV, or 16% of its mean size."}}, "decomposition_in_the_gas": {"method": "Single points in Gaussian bases in our DFT code, on PBE0-D3(BJ) structures, for the single steps that a search with the learned potential OrbMol-v2 found likeliest. Saddles have transition-state theory's rates, and bonds that break without one a ceiling, from rejoining at every collision. The rates are for 10 Pa of the vapour in 100 Pa of N2, and are forward ones alone, so less is lost where the products rejoin. Surfaces, chains and routes of several steps aren't counted, and can be far faster. Against 5 measured rates of silanes' and aluminium alkyls' eliminations at high pressure, the rates were off by a mean factor of 18.1 in ωB97M-V, 19.8 in PBE0-D3(BJ) and 86.0 in r²SCAN-D4. As free-energy barriers, in ωB97M-V, 8 differences between them of over 0.2 eV (0.68 on average) were 29% off, and 100% had the right sign. So ωB97M-V missed our pass mark (tenfold, with differences under 50% off and 85% right in sign). No transition metal's rate was checked, nor the slowing at low pressure. These rates aren't in the simulation.", "IrCp(CO)2": {"fastest_at_400_°C": "IrCp(CO)2 → IrCp(CO) + CO", "doubts": ["Some of these results are doubtful; see the notes after them."], "log10 of a ceiling on the calculated channels' forward rate per second at 200, 300 and 400 °C": {"ωB97M-V": [-11.3, -6.1, -2.4], "PBE0-D3(BJ)": [-14.3, -8.5, -4.5], "r²SCAN-D4": [-14.4, -8.6, -4.6], "ωB97M(2)": [-14.0, -8.3, -4.4], "CCSD(T)": [-12.7, -7.2, -3.4]}, "notes_on_the_results": {"doubts": ["The fastest channel, IrCp(CO)2 → IrCp(CO) + CO, needs a change of spin, so its real rate may be lower by many powers of ten."]}}, "CH3CH(CH3)OH": {"fastest_at_400_°C": "CH3CH(CH3)OH → CH3CHCH2 + H2O", "log10 of the calculated channels' forward rate per second at 200, 300 and 400 °C": {"ωB97M-V": [-16.1, -10.9, -7.3], "PBE0-D3(BJ)": [-15.7, -10.5, -6.9], "r²SCAN-D4": [-14.0, -9.2, -5.6], "ωB97M(2)": [-16.6, -11.3, -7.6], "CCSD(T)": [-16.9, -11.6, -7.8]}}}}, "simulated_growth": {"about": "Simulated every 25 °C. Growth is the metal's atoms a nm² in the last cycle, and counts from 0.15. It's unlimited, as in chemical vapour deposition, if it's over 30 or if a dose of the precursor by itself still deposits over a quarter as much after 200 to 1,900 s of it, on the shared steps, which lack any traps or routes that this cycle's add. That deposit may then still be changing, by tenfold or more. What one reactant deposits otherwise is named at about that share, and etching is a net loss of the metal. Such rates assume an endless supply of gas. Self-limited growth needn't be saturated, since the cycle may clear the residues that stop a reactant by itself. A window is where growth is self-limited, the metal's share of the deposit is within 9 at.% of the film's, the precursor doesn't go on depositing with its residues, and no foreign solid is named. One is named only if it's favoured at the end of every dose (in unlimited growth, of the precursor's), among the elements and the incomplete set of compounds, nearly all binary, that were calculated. The face also has to hold over one atom a nm² of each of its foreign elements, even if only in whole ligands, so a solid may be favoured within a window too. Of several, the one that gains most for each of its atoms is named, though another may be more stable. All four functionals put every checked deposition from a halide, a carbonyl or RuO4 too far uphill, by about half of its enthalpy's mean size, so a lack of growth, or etching, may be false even where they agree.", "doubt": "As the precursor lands, a ligand already lets go of much of its hold on the metal, so its binding includes that, and its first barriers aren't those of the whole molecule. Whether a search finds such a form is partly chance, and can make similar precursors' binding differ by over 2 eV. The precursor's carbon has no sink in the model's main runs, so any that stays shuts the face, and limits the growth by assumption. A lack of deposition by the precursor alone, or a window's upper end, is therefore no sign that it's stable. In the other limit, if its carbon can also become graphite with no barrier, which may be too easy, the precursor alone first goes on depositing at 450 °C in rev-vdW-DF2. Only bare C atoms and chains become graphite, so any other fragments can jam the face, and delay that by over 100 K.", "rev-vdW-DF2": {"outcomes": {"50 °C": "no growth of Ir", "75 to 650 °C": "no growth of Ir, with solid C favoured"}, "°C": [100, 150, 200, 250, 300, 350, 400], "Ir in a cycle": [0, 0, 0, 0, 0, 0, 0], "Ir from the precursor alone, with no sink for its carbon": [0, 0.024, 0, 0, 0, 0, 0], "Ir from the precursor alone, if its residues can form solids, and its carbon graphite, with no barrier": [0, 0.024, 0, 0, 0, 0, 0], "still_changing_in_the_last_cycle": "125 °C", "earlier_cycles_that_did_grow_where_the_last_doesn't,_if_ten_or_more": {"150 °C": 12}, "C left in broken ligands by its first dose": [8.5, 6.3, 13, 19, 19, 19, 19], "at_400_°C_where_the_cycles_give_no_growth": {"left_on_each_nm2": {"CCHCHCHC*": 3.2, "CCHCHC*": 0.76}, "most_limiting_step": "None was confirmed. Making CCHCHCHC* → CHCHCHC* + C* ten times faster both ways raises the growth a few cycles later from 2.9e-08 to 0.0027, the most of 29 tried that pile up no residue, but that gain fades. Over the last 20 of 200 more cycles the mean growth is 1.4e-07 with that haste, and 1.1e-10 without. No other step was followed so long."}}, "r²SCAN+rVV10": {"outcomes": {"50 °C": "no growth of Ir", "75 to 650 °C": "no growth of Ir, with solid C favoured"}, "°C": [100, 150, 200, 250, 300, 350, 400], "Ir in a cycle": [0, 0.0061, 0, 0, 0, 0, 0], "Ir from the precursor alone, with no sink for its carbon": [0, 0.024, 0, 0, 0, 0, 0], "Ir from the precursor alone, if its residues can form solids, and its carbon graphite, with no barrier": [0, 0.024, 0, 0, 0, 0, 0], "still_changing_in_the_last_cycle": "150 °C", "C left in broken ligands by its first dose": [5.2, 5.3, 6.8, 19, 19, 19, 19], "at_400_°C_where_the_cycles_give_no_growth": {"left_on_each_nm2": {"CCHCHCHC*": 3.6, "CCHCHC*": 0.34}, "most_limiting_step": "None was confirmed. Making CCHCHCHC* → CHCHCHC* + C* ten times faster both ways raises the growth a few cycles later from 0.00011 to 0.0027, the most of 18 tried that pile up no residue, but that gain fades. Over the last 20 of 200 more cycles the mean growth is 0.00018 with that haste, and 9.3e-05 without. No other step was followed so long."}}, "optB88-vdW": {"outcomes": {"50 °C": "no growth of Ir", "75 to 650 °C": "no growth of Ir, with solid C favoured"}, "°C": [100, 150, 200, 250, 300, 350, 400], "Ir in a cycle": [0, 0.022, 0, 0, 0, 0, 0], "Ir from the precursor alone, with no sink for its carbon": [0, 0.019, 0, 0, 0, 0, 0], "Ir from the precursor alone, if its residues can form solids, and its carbon graphite, with no barrier": [0, 0.019, 0, 0, 0, 0, 0], "still_changing_in_the_last_cycle": "150 °C", "earlier_cycles_that_did_grow_where_the_last_doesn't,_if_ten_or_more": {"175 °C": 11}, "C left in broken ligands by its first dose": [2.9, 2.2, 2.5, 17, 19, 19, 19], "at_400_°C_where_the_cycles_give_no_growth": {"left_on_each_nm2": {"CCHCHCHC*": 3.6, "CCHCHC*": 0.35}}}, "RPBE": {"outcomes": {"50 to 100 °C": "no growth of Ir", "125 to 600 °C": "no growth of Ir, with solid C favoured", "625 to 650 °C": "self-limited growth, with solid C favoured"}, "°C": [100, 150, 200, 250, 300, 350, 400], "Ir in a cycle": [0, 0, 0, 0.0097, 0, 0, 0], "Ir from the precursor alone, with no sink for its carbon": [0, 0, 0, 0, 0.0099, 0.014, 0], "Ir from the precursor alone, if its residues can form solids, and its carbon graphite, with no barrier": [0, 0, 0, 0, 0.01, 0.017, 2.1], "still_changing_in_the_last_cycle": "275 and 600 to 625 °C", "C left in broken ligands by its first dose": [0, 0, 0, 0.023, 0.49, 5.5, 13], "at_400_°C_where_the_cycles_give_no_growth": {"left_on_each_nm2": {"CCHCHC*": 4.4}, "most_limiting_step": "None was found within a few cycles, but making 2 CH* → C2H2* ten times faster both ways helps later. Over the last 20 of 200 more cycles the mean growth is 9.9e-06 with that haste, and 5.1e-06 without. No other step was followed so long."}}, "rev-vdW-DF2, if every adsorbate crowds every other": {"50 °C": "no growth of Ir", "75 to 650 °C": "no growth of Ir, with solid C favoured"}}, "one_simulated_cycle": {"about": "Cycle 100 of rev-vdW-DF2's simulation at 400 °C, on each nm². Only the largest amounts are given.", "doses": [{"dose": "IrCp(CO)2", "gases_given_off_less_taken_up": {}, "left_after_its_purge": {"CCHCHCHC*": 3.2, "CCHCHC*": 0.76}}, {"dose": "CH3CH(CH3)OH", "gases_given_off_less_taken_up": {}, "left_after_its_purge": {"CCHCHCHC*": 3.2, "CCHCHC*": 0.76}}]}, "simulated_window_up_to_400_°C": {"rev-vdW-DF2": "none", "r²SCAN+rVV10": "none", "optB88-vdW": "none", "RPBE": "none", "agreement": "No functional has one.", "rev-vdW-DF2, if every adsorbate crowds every other": "none"}}